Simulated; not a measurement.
{"formula": "RbLi6NbO6", "space_group": "R-3m", "property": "Bader charges", "method": {"name": "r²SCAN, with Bader's analysis of the density", "program": "our DFT code", "known_error": "In our tests on over 100 crystals, our DFT code's and VASP's mean charges of an element differed by 0.01 e in the median, and by about 0.3 e at most, in perchlorates, where our DFT code's match a calculation with all the electrons."}, "notes": ["A Bader charge is not an oxidation state: in a salt it's usually smaller, and in an alloy it also counts how the atoms share the space.", "Our own script averages the atoms' charges, and gives any maximum of the density on a bond between two like atoms of a non-metal or metalloid to those atoms.", "The remaining notes are on the crystal's structure and ground state.", "In a wide-gap oxide of Ti, V, Nb, Ta, Mo or W, the gap in r²SCAN is typically 0 to 15% below the measured edge of absorption, by our tests."], "values": {"mean_charges_e": {"Rb": 0.78, "Li": 0.88, "Nb": 2.85, "O": -1.49}, "mean_basin_volumes_Å3": {"Rb": 21.3, "Li": 2.9, "Nb": 9.0, "O": 15.7}}, "structure": {"cell": {"a": 8.239, "c": 7.247}, "sites": [["Rb", "3a", 0, 0, 0], ["Li", "18g", 0.3428, 0, 0.5], ["Nb", "3b", 0, 0, 0.5], ["O", "18h", 0.1186, 0.8814, 0.652]], "relaxed_in": "r²SCAN", "starting_structure": "a calculated one, made by putting other elements into a structure from the Materials Project or the Crystallography Open Database and relaxing it with the learned potential PET-OMat"}, "ground_state": {"method": "r²SCAN", "program": "our DFT code", "energy_above_hull_meV_per_atom": 0, "magnetic_order": "none"}, "run_times": {"this_property": ["Our DFT code, r²SCAN single point with Bader charges (14 atoms, 7×7×7 k-mesh): 13 s on 4 vCPUs (AMD EPYC)."]}}